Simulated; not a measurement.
{"step": "CHNH2* → CNH2* + H*", "face": "η₂-CuAl(001)", "about": "Part of a network of reactions for the thermal atomic layer deposition of CuAl on itself. The slab was cut from the crystal at rev-vdW-DF2's lattice (a = 12.064, b = 4.085, c = 6.914 Å), and is 11.3 Å thick, with its lowest 70% of atoms held and Al and Cu outermost. That cell is monoclinic, with β = 124.9°. In rev-vdW-DF2 it had the lowest surface energy of 43 endings of 6 low-index faces that aren't polar, each in its smallest cell, at chemical potentials midway between those of the film's equilibria with its two neighbouring solids. In rev-vdW-DF2's tests of this slab with Cl, CO and an adatom, a finer k-mesh than the energies' moved an energy of adsorption by up to 0.02 eV (1.6%), a wider cell (where the site was the same) by 0.01 eV (1.1%), and more held layers by 0.05 eV (3.6%), where the percentages are of those energies' mean size. The film is taken to be this form of the crystal, though it may grow in another, or be amorphous.", "method": "Plane-wave PAW DFT in our DFT code. rev-vdW-DF2 made the structures and vibrations, from starts that learned potentials proposed, and r²SCAN+rVV10, optB88-vdW and RPBE are single points on those structures. optB88-vdW is close kin to rev-vdW-DF2, so their agreement shows little, and RPBE has no dispersion, so it binds large fragments too weakly. A star marks what is adsorbed. Each fragment is alone in its cell on a clean face, where a film that grows is crowded and rough. Energies are electronic, with no zero-point energy unless they say so. The slab is Al60Cu55, with its lowest 80 atoms held, in a cell of 1.23 nm² by 27.5 Å, with a dipole correction. Its k-mesh is 2×2 shifted for structures and 3×3 shifted for energies, which are extrapolated from a Gaussian smearing of 0.2 eV. Each energy had a search for lower electronic states. rev-vdW-DF2's also tested for a magnet, and the other methods have spin only where it found one. Wavenumbers are with the slab held still, so by the reduced mass the stretch of a bond to one of its atoms is too low, by up to about half where that atom is much the lighter. Reactants and products are each at their lowest found, and apart, from runs that aren't among those timed here. Atoms count as bonded within 1.22 times the sum of their covalent radii plus 0.1 Å, and hollows of different stacking aren't told apart.", "search": "The learned potential PET-MAD began 18 scans and 40 guesses with the bonds half made, and refined the lowest, which it also tried at 24 other places. Another learned potential climbed from 32 copies of the lowest tops. DFT tried 3 of the lowest paths, and a lower one may exist. Moves between sites and conformers are taken to be faster than the step. One calculator jumped between all these structures, which is the likely cause of any warning on its trajectory's energy.", "known_errors": ["Against 15 barriers of small molecules on Ru, Rh, Ir and NiAl, derived from measurements (three are those of functionals that match molecular beams, one of them RPBE), the mean absolute error was 0.41 eV (46% of the mean size) in rev-vdW-DF2, 0.50 (55%) in r²SCAN+rVV10, 0.35 (39%) in optB88-vdW and 0.16 (18%) in RPBE. On average rev-vdW-DF2 put the 7 from the gas 0.56 eV (77%) too low, the 5 splittings on the surface 0.29 eV (31%) too low and the 3 recombinations 0.28 eV (22%) too high. In rev-vdW-DF2, 29 differences between them of over 0.2 eV (0.87 on average) were 58% off, and 86% had the right sign. So rev-vdW-DF2 missed our pass mark (0.2 eV and 25%, with differences under 50% off and 85% right in sign). RPBE met it. Trends between faces are barely tested. No measured case had a halogen, a precursor or a large ligand, or was on Mo or a silicide.", "A random 162 steps were searched again on PET-MAD alone, about three times as hard and from another seed. In rev-vdW-DF2 its top was over 0.1 eV lower (about 14% of a typical barrier) in 24, and that much higher in 11. Only 10 of the lower ones were converged saddles that lead to the products, and those were at most 0.5 eV lower.", "As a test of the program alone, VASP made r²SCAN+rVV10 single points on the same structures for 1099 steps of smaller fragments without spin. Its barriers differed from our DFT code's by a mean 0.004 eV (0.6% of their mean size), and by at most 0.03."], "outcome": "The top is a saddle that was converged on DFT's forces, with a negative curvature along its mode. DFT relaxations from its two sides gave the structures before and after it. Those could stop at 0.05 eV/Å, so either may be a shelf and no true minimum.", "top_above_the_reactants_eV": {"rev-vdW-DF2": 1.51, "r²SCAN+rVV10": 1.63, "optB88-vdW": 1.52, "RPBE": 1.44, "range": "0.19 eV, 12% of their mean size (0.12 eV without RPBE)"}, "reaction_energy_eV": {"rev-vdW-DF2": 0.95, "r²SCAN+rVV10": 0.98, "optB88-vdW": 0.91, "RPBE": 1.06, "range": "0.15 eV, 15% of their mean size (0.07 eV without RPBE)", "signs": "agree"}, "rates": {"about": "By transition-state theory, at kT/h over the highest in free energy of the top and the two sides, with no tunnelling, diffusion or count of equivalent paths. Where two fragments meet, a constant is per site, and is to be multiplied by both coverages. The adsorbate's atoms vibrate harmonically on a rigid slab, with imaginary modes and those under 50 cm⁻¹ raised to that, which understates the entropy of what is loosely bound.", "°C": [200, 300, 400], "forward": {"rev-vdW-DF2_zero_point_change_to_the_top_eV": -0.2, "rev-vdW-DF2_prefactor_over_the_top_at_300_°C_per_s": "3.8e+13", "log10_rate_constant_per_s": {"rev-vdW-DF2": [-0.6, 2.0, 3.8], "r²SCAN+rVV10": [-1.9, 0.9, 2.9], "optB88-vdW": [-0.6, 2.0, 3.8], "RPBE": [0.1, 2.6, 4.3], "range": [2.0, 1.7, 1.4], "range_without_RPBE": [1.3, 1.1, 0.9]}}, "backward": {"rev-vdW-DF2_zero_point_change_to_the_top_eV": -0.06, "rev-vdW-DF2_prefactor_over_the_top_at_300_°C_per_s": "2.3e+13", "log10_rate_constant_per_s": {"rev-vdW-DF2": [7.9, 8.9, 9.6], "r²SCAN+rVV10": [6.9, 8.1, 9.0], "optB88-vdW": [7.5, 8.6, 9.4], "RPBE": [9.9, 10.5, 11.0], "range": [3.0, 2.4, 2.0], "range_without_RPBE": [1.0, 0.8, 0.6]}}}, "in_rev-vdW-DF2": {"apart": {"CHNH2*": "C to 2 Al; N to 1 Al", "CNH2*": "C to 2 Al and 1 Cu; N to 1 Al", "H*": "H to 1 Al"}, "along_the_path": {"before": {"eV_against_the_top_on_the_structures_mesh": -1.46, "parting_C1–H2_Å": 1.11, "bonded": "C to 2 Al; N to 1 Al"}, "top": {"eV_against_the_top_on_the_structures_mesh": 0.0, "parting_C1–H2_Å": 1.74, "bonded": "C to 2 Al; H to 1 Al"}, "after": {"eV_against_the_top_on_the_structures_mesh": -0.53, "parting_C1–H2_Å": 3.13, "bonded": "C to 2 Al; H to 1 Al"}}, "at_the_top": {"bonds_to_the_slab_Å": {"C1–Al(s)": [2.06, 2.11], "H2–Al(s)": [1.76]}, "own_bonds_Å": {"C1–N3": 1.34, "N3–H4": 1.02, "N3–H5": 1.02}, "bader_charge_e": -1.43, "bader_charges_e": {"C1": -0.53, "H2": -0.51, "N3": -1.14, "H4": 0.38, "H5": 0.38}, "work_function_eV": {"clean": 4.09, "with_it": 3.58}, "largest_move_of_a_slab_atom_Å": 0.46, "wavenumbers_cm-1": "722i 116 159 301 404 445 534 552 612 1135 1177 1337 1608 3356 3442", "structure_Å": "C1 0.00 0.00 1.52; H2 -1.74 0.12 1.44; N3 0.43 0.08 2.78; H4 0.53 0.97 3.27; H5 0.55 -0.74 3.37; Al(s) 0.12 1.52 0.13; Al(s) 0.28 -1.67 0.26; Al(s) -2.97 0.10 0.19"}}, "run_times": ["a search for a fragment's poses with the learned potential PET-MAD (120 atoms): 175 s on 16 vCPUs (Intel Xeon).", "a search for a step's saddles with the learned potential PET-MAD (120 atoms): 1,015 s on 16 vCPUs (AMD EPYC).", "rev-vdW-DF2 search for a saddle and its ends in our DFT code, with the learned potential PET-MAD choosing the steps (120 atoms): 955 s on 16 vCPUs (AMD EPYC).", "rev-vdW-DF2 relaxation of a slab in our DFT code (115 atoms): 109 s on 16 vCPUs (Intel Xeon).", "rev-vdW-DF2 single point on a slab in our DFT code, with a search for lower electronic states, 3 runs (115 to 120 atoms): 61 to 696 s each on 16 vCPUs (Intel Xeon).", "r²SCAN+rVV10 single point on a slab in our DFT code, with a search for lower electronic states, 2 runs (115 to 120 atoms): 171 to 744 s each on 16 vCPUs (AMD EPYC, Intel Xeon).", "optB88-vdW single point on a slab in our DFT code, with a search for lower electronic states, 2 runs (115 to 120 atoms): 63 to 266 s each on 16 vCPUs (AMD EPYC, Intel Xeon).", "RPBE single point on a slab in our DFT code, with a search for lower electronic states, 2 runs (115 to 120 atoms): 43 to 78 s each on 16 vCPUs (AMD EPYC, Intel Xeon).", "searches for saddles and their ends with a learned potential, and not DFT (120 atoms): 9 s on one shared H100.", "rev-vdW-DF2 force constants of an adsorbate by finite differences in our DFT code (120 atoms): 1,335 s on 16 vCPUs (Intel Xeon)."]}